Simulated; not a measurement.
{"formula": "CaBi2ZrO6", "space_group": "R3", "property": "effective masses", "method": {"name": "r²SCAN without spin–orbit coupling or phonons, as the bare bands' conductivity masses, averaged over each edge's carriers at 300 K", "program": "The DFT code and BoltzTraP2 26.3.1"}, "notes": ["A carrier's mass is the harmonic mean over directions.", "The distance to the next band is the least at one k-point, among the states within 0.1 eV of the edge.", "Spin–orbit coupling on its heavy atoms can change the masses markedly.", "Coordinates of k are in the reciprocal axes of the conventional cell.", "The remaining notes are on the crystal's structure and ground state.", "With spin–orbit coupling a gap in r²SCAN is usually too narrow, so it needn't be nearer the real one than the gap without."], "caution": "Some of these results are doubtful; see the notes after them.", "values": {"electron_mass_mₑ": 0.9, "electron_masses_by_direction_mₑ": {"in the ab plane": 1.0, "along c": 0.75}, "electron_density_of_states_mass_mₑ": 2.1, "effective_density_of_conduction_states_at_300_K_per_cm3": 7.5e+19, "conduction_bottom_at": "zone-boundary point k = (0, 0.5, 1)", "distance_to_the_next_conduction_band_eV": 0.54, "hole_mass_mₑ": 9.9, "hole_masses_by_direction_mₑ": {"in the ab plane": 9.5, "along c": 11}, "hole_density_of_states_mass_mₑ": 18, "effective_density_of_valence_states_at_300_K_per_cm3": 1.9e+21, "valence_top_at": "near k = (0.29, 0, 1.43)", "distance_to_the_next_valence_band_eV": 0.08}, "structure": {"cell": {"a": 5.932, "c": 14.879}, "sites": [["Ca", "3a", 0, 0, 0], ["Bi", "3a", 0, 0, 0.2172], ["Bi", "3a", 0, 0, 0.714], ["Zr", "3a", 0, 0, 0.5042], ["O", "9b", 0.0148, 0.4199, 0.7804], ["O", "9b", 0.0271, 0.7503, 0.6087]], "relaxed_in": "r²SCAN", "starting_structure": "a calculated one from the Alexandria database"}, "ground_state": {"method": "r²SCAN", "program": "dft", "energy_above_hull_meV_per_atom": 46, "magnetic_order": "none"}, "notes_on_the_results": {"notes": ["The remaining notes are on the crystal's structure and ground state.", "Without spin–orbit coupling, a wide gap in r²SCAN of an oxide of Bi is typically within about 10% of the measured edge of absorption."], "on_the_method": {"known_error": "We have no test on bands as narrow as its holes', whose masses depend strongly on the functional, and whose real carriers often hop as small polarons."}}, "run_times": {"this_property": ["r²SCAN single point with band energies, 2 runs (10 atoms, 4×4×4 k-mesh): 6 s (bands at 1 k-point) and 12 s (bands at 60 k-points) on 4 vCPUs (AMD EPYC).", "r²SCAN single point with band energies, 4 runs (10 atoms, 4×4×4 k-mesh): from 12 s (bands at 260 k-points) to 20 s (bands at 320 k-points) on 16 vCPUs (AMD EPYC), summing to 66 s.", "BoltzTraP2, band interpolation and Boltzmann transport (10 atoms, 4 bands, 573 irreducible k-points): 7 s on 4 vCPUs (Intel Xeon).", "Together these used 19 vCPU-minutes."]}}